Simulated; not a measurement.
{"formula": "Ge2IrTe2Se2", "space_group": "C2/m", "property": "electric field gradients and quadrupole couplings", "method": {"name": "r²SCAN+rVV10", "program": "our DFT code", "known_error": "These runs use's own PAW data, which differ from the ground state's."}, "notes": ["The gradients are for atoms at rest. Vzz is the tensor's principal value of largest size. A coupling is the size of eQVzz/h, for the isotope's tabulated quadrupole moment Q (Stone, IAEA, INDC(NDS)-0833, 2021).", "Spin–orbit coupling is left out, which can move the gradients at and beside Ir and Te. In our tests it moved some heavy elements' by next to nothing, and Bi's in Bi₂Se₃ by over half."], "caution": "Some of these results are doubtful; see the notes after them.", "values": {"sites": {"Ge": {"Vzz_1e21_V_per_m2": -12.6, "asymmetry": 0.1, "isotope": "73Ge", "quadrupole_coupling_size_MHz": 59.7, "highest_NQR_line_MHz": 9.94}, "Ir": {"Vzz_1e21_V_per_m2": 8.88, "asymmetry": 0.3, "Vzz_axis": "at 75° to its shortest bond (to Ge)", "isotope": "191Ir", "quadrupole_coupling_size_MHz": 175, "highest_NQR_line_MHz": 88.9}, "Te": {"Vzz_1e21_V_per_m2": 25.0, "asymmetry": 0.72}, "Se": {"Vzz_1e21_V_per_m2": -21.3, "asymmetry": 0.52}}}, "structure": {"cell": {"a": 11.405, "b": 3.82, "c": 8.649, "beta": 116.01}, "sites": [["Ge", "4i", 0.2342, 0, 0.1939], ["Ir", "2a", 0, 0, 0], ["Te", "4i", 0.4676, 0, 0.1879], ["Se", "4i", 0.1863, 0, 0.6056]], "relaxed_in": "r²SCAN+rVV10", "starting_structure": "a calculated one from the Alexandria database"}, "ground_state": {"method": "r²SCAN+rVV10", "program": "our DFT code", "energy_above_hull_meV_per_atom": 99, "magnetic_order": "none"}, "repeats": [{"of": "a calculation of field gradients", "report": ["Electric field gradients at Ir, by VASP in r²SCAN+rVV10, for the crystal at rest. Vzz is the tensor's principal value of largest size, in 10²¹ V/m², and η its asymmetry. C_Q is the size of eQVzz/h, for ¹⁹¹Ir, which has spin 3/2 and Q = +816 mb. Every atom is held where it was in our DFT code's calculation of the field gradients.", "Ir: Vzz = +7.19 at 80° to its shortest bond (to Ge) and η = 0.58, so ¹⁹¹Ir has C_Q = 142 MHz and its NQR line at 74.8 MHz.", "Vzz at other sites: Ge −11.6, Te +23.5, Se −20.9.", "Spin–orbit coupling is left out, which can move the gradients at and beside Ir and Te.", "The number of sites follows from the structure, which the repeat holds, so it isn't checked.", "In our repeats of about 150 crystals, VASP's gradients of over 10²¹ V/m² at Os to Hg differed in size from those of our DFT code by a median 19%, and were the larger four times in five."]}], "notes_on_the_results": {"notes": ["By Löwdin's projections in our DFT code, Ir's d orbitals hold 8.12 electrons, and dxy + dx²−y² − (dxz + dyz)/2 − dz² is +0.08, with z along the axis of Vzz. These counts move charge from anions to cations, so they compare only between sites with like neighbours, and to about 0.03 electron. A positive imbalance makes Vzz more positive, but uneven p orbitals, which aren't counted, often outweigh it.", "The gradient at Ir is less sure than the known error says.", "At Ge, Te and Se, a coarser mesh of k-points may change the gradient by up to a quarter, or by 0.04 × 10²¹ V/m² where it is small."]}, "run_times": {"this_property": ["Our DFT code, r²SCAN+rVV10 single point with electric field gradients (7 atoms, 2,400 k-points): 33 s on 16 vCPUs (Intel Xeon).", "Our DFT code, r²SCAN+rVV10 single point with electric field gradients on a coarser k-mesh as a check (7 atoms, 1,152 k-points): 2.3 min on 4 vCPUs (Intel Xeon).", "Our DFT code, r²SCAN+rVV10 single point (7 atoms, 525 k-points): 13 s on 16 vCPUs (AMD EPYC).", "Together these used 21 vCPU-minutes."]}}